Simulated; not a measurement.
{"formula": "SrCrFeP2", "space_group": "I-4m2", "property": "magnetic moments under pressure", "method": {"name": "r²SCAN, from cells of slightly less and more volume with the shape and atoms relaxed, at 0 K", "program": "dft", "known_error": "In our tests of r²SCAN on three strongly magnetic metals, the net moment's fall with pressure was within 12% of the measured one in two of them, but three times too small in YFe₂, and in 29 crystals whose d ln m/d ln V was 1 or more, another meta-GGA found no magnetic order in half, and typically differed by a factor of two in the rest."}, "notes": ["The remaining notes are on the crystal's structure and ground state.", "r²SCAN puts the magnetic metals Cr, Fe and Co too low in energy beside many of their compounds, so one that has been made can seem unstable, most of all where that element is among its competing phases.", "r²SCAN can give a metal moments that are too large, or that the real one lacks, and can choose the wrong order."], "caution": "Some of these results are doubtful; see the notes after them.", "structure": {"cell": {"a": 3.888, "c": 12.352}, "sites": [["Sr", "2a", 0, 0, 0], ["Cr", "2c", 0, 0.5, 0.25], ["Fe", "2d", 0, 0.5, 0.75], ["P", "4e", 0, 0, 0.3584]], "relaxed_in": "r²SCAN", "starting_structure": "a calculated one from the Alexandria database"}, "values": {"log_moment_slope_with_log_volume": 0.82, "hydrostatic_bulk_modulus_GPa": 63.3}, "ground_state": {"method": "r²SCAN", "program": "dft", "energy_above_hull_meV_per_atom": 13, "magnetic_order": "ferrimagnetic"}, "notes_on_the_results": {"notes": ["With 2% less and more volume (steps of 0.02 in ln V), and the shape and atoms relaxed, in the same magnetic order, the pressure changes by +1.32 and −1.22 GPa, which is a bulk modulus of 63.3 GPa. Each 1% of volume changes a by 0.25% and c by 0.49%.", "The integral of the spin density's size, which is 1.32 μB per atom, changes by −1.69% when squeezed and by +1.59% when stretched, so d ln m/d ln V is 0.82.", "Its elastic constants didn't settle whether the structure is mechanically stable, and these results are for it with its symmetry kept."]}, "run_times": {"this_property": ["r²SCAN relaxation in a fixed cell, 5 runs (5 atoms, 972 k-points, spin-polarised): from 9 s (1 step) to 30 s (3 steps) on 16 vCPUs, summing to 75 s."]}}